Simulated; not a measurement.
{"formula": "Sr2LaOsO6", "space_group": "P2_1/c", "property": "magnetic ground state among collinear orders", "method": {"name": "r²SCAN", "program": "dft", "known_error": "On insulators without a U in our tests, it told rightly whether a magnet has a net moment or is an antiferromagnet in 124 of 135, missed measured ordered moments by 0.4 μB on average, and gave an order to 9 of 22 that really have none. Its competing phases and elements may have used any of our builds. Put on one zero, their energies agreed within 0.13 meV per atom in nine of ten, but about one magnetic run in fifty ended in another state."}, "notes": ["The moments are spins alone, and a site's is that within a sphere whose radius is about 0.4 of its atom's shortest bond. That holds only a third to three quarters of a 4d or 5d ion's spin.", "A label such as O1 counts that element's sites, in the structure's order.", "The values with spin–orbit coupling rest on a further run, with no atom moved and the spins started along c. All the others leave it out.", "With spin–orbit coupling a gap in r²SCAN is usually too narrow, so it needn't be nearer the real one than the gap without.", "The magnetic orders were compared without spin–orbit coupling, which is strong on Os, and can change which is lowest."], "caution": "Some of these results are doubtful; see the notes after them.", "structure": {"cell": {"a": 5.87, "b": 6.017, "c": 10.167, "beta": 124.53}, "sites": [["Sr", "4e", 0.2638, 0.0467, 0.75], ["La", "2a", 0, 0, 0], ["Os", "2d", 0.5, 0, 0.5], ["O", "4e", 0.1819, 0.0343, 0.2757], ["O", "4e", 0.2773, 0.6857, 0.0467], ["O", "4e", 0.375, 0.2309, 0.0543]], "relaxed_in": "r²SCAN", "starting_structure": "a calculated one from the Open Quantum Materials Database"}, "values": {"magnetic_order": "antiferromagnetic", "kind_of_order_is_decided_in_this_method": true, "net_moment_μB_per_formula_unit": 0.0, "site_moments_μB": {"Os": [1.4, -1.4], "O1": [0.1, -0.1], "O2": [0.1, -0.1], "O3": [0.1, -0.1]}, "with_spin_orbit": {"sizes_of_spin_moments_μB": {"Os": 1.35}}, "without_it_on_the_same_k_points": {"sizes_of_spin_moments_μB": {"Os": 1.4}}, "list_of_orders": [{"order": "the ground state's order (spins opposed in none of the Os–Os pairs at 5.87 Å, all at 5.91 Å and none at 6.02 Å)", "energy_meV_per_magnetic_atom": -32}, {"order": "spins opposed in all of the Os–Os pairs at 5.87 Å, half at 5.91 Å and all at 6.02 Å", "energy_meV_per_magnetic_atom": -31}, {"order": "spins opposed in none of the Os–Os pairs at 5.87 Å, half at 5.91 Å and all at 6.02 Å", "energy_meV_per_magnetic_atom": -28}, {"order": "spins opposed in all of the Os–Os pairs at 5.87 Å, all at 5.91 Å and none at 6.02 Å", "energy_meV_per_magnetic_atom": -27}, {"order": "parallel spins", "energy_meV_per_magnetic_atom": 0}]}, "ground_state": {"method": "r²SCAN", "program": "dft", "energy_above_hull_meV_per_atom": 6}, "notes_on_the_results": {"notes": ["By their coarse meshes of k-points, the list's energies can be several meV off.", "Spins are parallel out to 5.87 Å, and opposed in all of the Os–Os pairs at 5.91 Å and in all at 5.96 Å. The spins form alternating (001) layers, 4.2 Å apart.", "This is the lowest state found from nine collinear starts. The list's distances and energies, per Os, are from rougher runs with fewer k-points, on the structure relaxed from parallel spins. With the full k-points, and relaxed only where that promised a gain, this state lies 32 meV per Os below parallel spins. Relaxing this order promised next to no gain, so its structure is the one to which the parallel start relaxed. The list leaves out further states, from −24 up.", "Without a U, the gap in r²SCAN of a compound with moments on an open d shell can be several times too narrow."]}}